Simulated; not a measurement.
{"material": "amorphous SiO₂/largely crystalline HfO₂ with an oxide layer of 50% Ac and 50% Zr", "family": "dipole layers between amorphous silica and largely crystalline hafnia", "design": {"dopant": "Zr", "codopant": "Ac", "share": 50}, "added_cations_1e14_per_cm2": {"Ac": 3.63, "Zr": 3.63}, "method": "Learned potentials made this structure. NEP89 quenched the two films, and PET-MAD relaxed them, and then, with every mass set to 25 u, melted the middle of the stack at 5000 K, held it at 3200 K for 4.5 ps, cooled it to 1400 K in 9 ps and then to 100 K, and relaxed it. r²SCAN at 500 eV (PAW, Γ point, dipole correction) then relaxed it for up to 12 steps, towards 0.12 eV/Å. Atoms tagged 0 stayed where the potentials put them, and those tagged 2 moved as one body. The undoped stacks' and crystalline oxides' values were calculated beforehand in the DFT code, with the same PAW files. A threshold shift is the vacuum step of a blank, which is the same stack with a layer of HfO₂, less this stack's.", "check_against_measurements": "This method missed its check: for six elements, differences between mean shifts were 0.32 V off, where 0.25 was allowed and predicting no change gives 0.44. That supports a large change's direction, and not its size. The other quantities are unchecked. No measured shift was compared for Ac. No measured shift was compared for Zr.", "limits": "There is no silicon channel, gate metal or fixed charge, and the layer was put at the interface by hand. The potentials have no explicit long-range electrostatics. PET-MAD's energies favour large dipoles more than r²SCAN's do, so it probably exaggerates differences between layers. The slab's free faces can set its gap. The melt's height is fixed by an assumed volume for each oxide, which the added thickness mostly repeats.", "note": "This is one small glass. Its step scatters from glass to glass by 0.6 to 1.2 V, depending on the layer, so only the mean of many is a prediction. A state's shares are as the DFT code divides it among the atoms, and another division would give other shares.", "zero_of_the_shifts": "The blank only adds HfO₂ to HfO₂, which should shift nothing, yet its vacuum step lies 0.26 ± 0.05 V from that of the stack with no layer, for an unknown cause. So the zero of these shifts is unsure by about that much, and those from the blank were mostly more negative than the measured ones.", "threshold_shift_of_all_cells_V": {"mean": -0.488, "standard_error": 0.071, "cells": 126, "mean_from_the_stack_with_no_layer": -0.225}, "r2SCAN": {"vacuum_step_hafnia_less_silica_eV": -1.074, "slab_gap_eV": 4.199, "highest_filled_state_shares": {"O": 0.95, "Si": 0.01, "Hf": 0.01, "Ac": 0.01, "Zr": 0.03}, "lowest_empty_state_shares": {"O": 0.5, "Si": 0.0, "Hf": 0.45, "Ac": 0.02, "Zr": 0.03}, "threshold_shift_V": -0.57, "largest_force_left_eV_per_angstrom": 0.21, "dopants": {"Ac": {"effective_coordination_number": 5.21, "oxygen_bond_angstrom": 2.507, "share_of_its_oxygens_on_Si": 0.48, "share_of_its_oxygens_on_Hf": 0.48}, "Zr": {"effective_coordination_number": 4.82, "oxygen_bond_angstrom": 2.053, "share_of_its_oxygens_on_Si": 0.32, "share_of_its_oxygens_on_Hf": 0.58}}, "Si_O_Si_bridges": 42, "oxygens_on_one_Si": 12, "O_O_bonds": 0}, "structure_from_the_learned_potentials": {"cell_angstrom": [10.5, 10.5, 29.0], "elements": "O Si Si O O Si Si O O Si O O Si O O O O O Si O O O O O O O O O Si O O Si O O O Si Si O O O Si O O O Si O O Si O O Si Si Si O Si O O O O Si O O Si Si Si O Si Si O O O O O O Hf O Hf Hf O O O O Hf Hf O Hf O O O O O O Hf Hf O O Hf Hf O O Hf O O Hf Hf O O O O Hf Hf O O Hf O O Hf O O O O O Hf O O Hf O Hf O Hf O O O O Hf O O O Hf O O O O Hf Ac O Ac Zr O Zr O Ac Zr O O O O O Ac O Zr O O O O O", "tags": "0111010000010110100011110101010100000000111101111010001110010101110110011122112221212211122212112211221222211112112111221212121112222212112211211111111111111111111111", "positions_angstrom": [[0.079, 10.281, 7.389], [5.851, 2.506, 14.004], [7.637, 5.625, 9.961], [1.044, 3.618, 9.516], [1.404, 2.57, 7.186], [6.959, 3.649, 8.766], [5.028, 10.358, 6.754], [2.867, 2.865, 5.075], [10.083, 4.404, 7.409], [9.795, 4.608, 5.798], [2.537, 8.238, 8.158], [8.323, 4.132, 9.656], [1.362, 2.436, 5.564], [8.52, 9.333, 9.128], [6.471, 0.131, 10.594], [9.0, 10.304, 5.23], [9.201, 8.409, 11.722], [5.268, 10.115, 8.333], [1.043, 3.939, 7.985], [8.203, 4.44, 5.446], [8.724, 6.793, 9.689], [7.104, 5.846, 11.502], [0.064, 2.816, 11.691], [0.308, 8.658, 9.771], [4.459, 1.349, 6.45], [8.245, 1.838, 11.589], [0.972, 0.906, 5.174], [3.952, 9.892, 10.616], [0.024, 10.211, 5.752], [2.109, 4.648, 11.568], [4.045, 9.175, 6.221], [6.724, 1.628, 11.065], [6.815, 3.069, 7.23], [0.403, 8.743, 5.231], [2.076, 5.134, 7.59], [9.358, 0.05, 8.442], [3.682, 5.298, 7.812], [0.218, 3.483, 5.037], [10.279, 6.094, 5.348], [7.656, 1.917, 5.111], [2.725, 5.818, 10.597], [1.468, 6.48, 9.839], [5.867, 1.895, 12.44], [2.499, 2.031, 11.152], [0.621, 7.326, 5.971], [3.786, 5.338, 9.458], [8.252, 6.176, 15.118], [5.347, 9.653, 9.878], [5.815, 8.121, 10.156], [2.228, 7.192, 5.76], [3.405, 3.185, 15.368], [4.264, 2.882, 5.921], [7.805, 0.562, 5.975], [8.265, 0.832, 7.52], [9.775, 1.433, 11.243], [6.295, 2.598, 9.823], [6.434, 5.236, 8.871], [6.435, 10.212, 5.971], [4.238, 3.925, 7.179], [10.359, 9.165, 12.651], [4.31, 6.599, 7.059], [5.767, 8.884, 12.973], [3.308, 7.849, 6.769], [1.513, 3.232, 11.0], [1.176, 7.697, 8.816], [9.865, 1.024, 9.67], [7.058, 3.302, 5.659], [9.251, 8.266, 10.101], [3.461, 6.83, 11.631], [5.545, 3.432, 5.042], [0.199, 7.421, 7.555], [7.113, 1.122, 17.886], [0.049, 7.283, 16.723], [8.603, 5.54, 18.25], [4.167, 3.722, 22.437], [0.285, 3.724, 23.912], [4.381, 7.164, 18.173], [5.245, 8.476, 14.983], [5.582, 5.476, 21.954], [3.053, 5.471, 22.149], [2.727, 0.22, 23.96], [0.501, 9.051, 19.059], [6.83, 1.97, 23.538], [2.457, 5.233, 19.961], [8.304, 5.472, 22.15], [6.831, 8.97, 23.538], [0.698, 5.96, 19.151], [8.578, 0.605, 20.015], [9.03, 3.892, 20.378], [7.976, 7.22, 23.961], [5.536, 3.724, 23.909], [5.58, 1.974, 21.952], [1.544, 5.905, 16.179], [1.582, 8.969, 23.539], [5.096, 1.411, 19.299], [3.071, 1.223, 17.764], [1.581, 5.47, 23.54], [4.168, 7.222, 22.439], [2.799, 7.456, 15.909], [3.287, 7.15, 20.343], [1.581, 1.971, 23.538], [0.286, 0.224, 23.911], [7.138, 8.91, 15.3], [9.419, 3.721, 22.438], [9.418, 7.223, 22.438], [0.285, 7.226, 23.914], [0.331, 1.975, 21.954], [0.531, 4.243, 16.844], [0.984, 6.22, 14.272], [9.818, 7.458, 18.642], [7.489, 5.495, 20.046], [3.054, 8.97, 22.15], [3.862, 3.774, 20.336], [10.177, 4.086, 18.764], [7.977, 0.22, 23.96], [4.654, 9.884, 16.405], [8.938, 0.334, 18.083], [6.739, 3.726, 19.255], [2.726, 7.218, 23.962], [3.053, 1.973, 22.148], [8.819, 7.094, 20.348], [8.303, 8.972, 22.149], [5.188, 1.145, 17.089], [2.727, 3.72, 23.963], [3.224, 8.803, 18.443], [9.417, 0.222, 22.436], [2.844, 0.225, 20.458], [6.905, 1.922, 19.956], [9.533, 2.394, 17.86], [4.166, 0.222, 22.437], [5.535, 0.226, 23.91], [0.332, 5.476, 21.955], [8.304, 1.972, 22.148], [5.535, 7.225, 23.913], [2.172, 8.923, 20.127], [0.332, 8.975, 21.954], [5.973, 6.438, 19.134], [8.633, 8.842, 17.634], [6.832, 5.47, 23.539], [5.582, 8.974, 21.955], [1.497, 3.399, 19.451], [6.762, 3.833, 14.206], [7.977, 3.72, 23.962], [3.095, 1.987, 19.567], [3.48, 0.462, 12.506], [4.562, 3.062, 16.553], [2.106, 9.766, 16.475], [8.834, 8.072, 15.585], [2.151, 2.104, 15.376], [5.534, 7.271, 11.966], [10.358, 0.246, 12.185], [6.616, 4.916, 16.593], [0.18, 2.381, 16.044], [6.064, 1.415, 15.162], [3.167, 5.623, 18.105], [1.359, 8.597, 12.52], [4.219, 2.811, 13.984], [4.625, 6.808, 13.853], [8.931, 4.736, 13.347], [10.396, 0.395, 16.578], [2.591, 7.332, 13.648], [9.913, 8.998, 14.191], [5.472, 6.99, 16.506], [9.566, 2.988, 14.638], [2.926, 4.689, 15.345], [3.302, 9.212, 14.199]]}, "structure_after_r2SCAN": {"cell_angstrom": [10.5, 10.5, 29.0], "elements": "O Si Si O O Si Si O O Si O O Si O O O O O Si O O O O O O O O O Si O O Si O O O Si Si O O O Si O O O Si O O Si O O Si Si Si O Si O O O O Si O O Si Si Si O Si Si O O O O O O Hf O Hf Hf O O O O Hf Hf O Hf O O O O O O Hf Hf O O Hf Hf O O Hf O O Hf Hf O O O O Hf Hf O O Hf O O Hf O O O O O Hf O O Hf O Hf O Hf O O O O Hf O O O Hf O O O O Hf Ac O Ac Zr O Zr O Ac Zr O O O O O Ac O Zr O O O O O", "tags": "0111010000010110100011110101010100000000111101111010001110010101110110011122112221212211122212112211221222211112112111221212121112222212112211211111111111111111111111", "positions_angstrom": [[0.079, 10.281, 7.389], [5.525, 2.037, 13.947], [7.578, 5.62, 9.924], [0.928, 3.639, 9.511], [1.404, 2.57, 7.186], [6.925, 3.609, 8.779], [5.028, 10.358, 6.754], [2.867, 2.865, 5.075], [10.083, 4.404, 7.409], [9.795, 4.608, 5.798], [2.537, 8.238, 8.158], [8.266, 4.105, 9.687], [1.362, 2.436, 5.564], [8.54, 9.283, 9.047], [6.557, 0.014, 10.492], [9.0, 10.304, 5.23], [9.168, 8.412, 11.677], [5.268, 10.115, 8.333], [1.043, 3.939, 7.985], [8.203, 4.44, 5.446], [8.701, 6.757, 9.669], [7.002, 5.799, 11.448], [-0.028, 2.795, 11.684], [0.306, 8.64, 9.77], [4.459, 1.349, 6.45], [8.147, 1.806, 11.611], [0.972, 0.906, 5.174], [4.013, 9.64, 10.557], [0.024, 10.211, 5.752], [2.094, 4.574, 11.53], [4.045, 9.175, 6.221], [6.64, 1.499, 11.025], [6.815, 3.069, 7.23], [0.403, 8.743, 5.231], [2.076, 5.134, 7.59], [9.358, 0.05, 8.442], [3.682, 5.298, 7.812], [0.218, 3.483, 5.037], [10.279, 6.094, 5.348], [7.656, 1.917, 5.111], [2.666, 5.762, 10.567], [1.416, 6.431, 9.805], [5.679, 1.643, 12.33], [2.36, 1.947, 11.003], [0.621, 7.326, 5.971], [3.772, 5.317, 9.454], [8.108, 5.911, 14.875], [5.419, 9.529, 9.82], [5.938, 8.002, 9.998], [2.228, 7.192, 5.76], [3.149, 2.832, 15.276], [4.264, 2.882, 5.921], [7.805, 0.562, 5.975], [8.265, 0.832, 7.52], [9.697, 1.395, 11.274], [6.251, 2.532, 9.81], [6.398, 5.194, 8.826], [6.435, 10.212, 5.971], [4.238, 3.925, 7.179], [10.324, 9.114, 12.634], [4.31, 6.599, 7.059], [5.619, 8.891, 12.777], [3.308, 7.849, 6.769], [1.428, 3.191, 10.965], [1.176, 7.684, 8.813], [9.811, 0.992, 9.705], [7.058, 3.302, 5.659], [9.236, 8.234, 10.061], [3.362, 6.813, 11.57], [5.545, 3.432, 5.042], [0.199, 7.421, 7.555], [6.93, 0.865, 17.771], [-0.095, 7.096, 16.621], [8.304, 5.38, 18.089], [3.597, 3.557, 22.246], [-0.285, 3.56, 23.721], [4.12, 7.264, 17.671], [5.248, 8.49, 14.834], [5.012, 5.312, 21.764], [2.483, 5.307, 21.958], [2.157, 0.056, 23.769], [-0.06, 9.003, 18.941], [6.26, 1.806, 23.347], [2.224, 5.134, 19.657], [7.734, 5.308, 21.959], [6.261, 8.806, 23.347], [0.369, 5.781, 19.055], [8.312, 0.398, 19.944], [8.472, 3.597, 20.158], [7.406, 7.056, 23.771], [4.966, 3.56, 23.719], [5.01, 1.81, 21.761], [1.407, 5.69, 16.101], [1.012, 8.805, 23.348], [4.888, 1.31, 19.133], [2.891, 0.929, 17.61], [1.011, 5.306, 23.349], [3.598, 7.058, 22.248], [2.728, 7.246, 15.843], [2.801, 7.033, 20.217], [1.011, 1.806, 23.347], [-0.284, 0.06, 23.72], [7.171, 8.763, 14.949], [8.849, 3.557, 22.247], [8.848, 7.059, 22.247], [-0.285, 7.062, 23.723], [-0.239, 1.811, 21.763], [0.169, 4.117, 16.732], [1.01, 6.149, 14.177], [9.462, 7.214, 18.484], [7.006, 5.375, 19.783], [2.484, 8.806, 21.959], [3.529, 3.635, 20.137], [9.862, 3.879, 18.672], [7.407, 0.056, 23.77], [4.631, 9.307, 16.741], [8.79, -0.033, 18.039], [6.35, 3.632, 18.853], [2.156, 7.054, 23.771], [2.483, 1.809, 21.958], [8.348, 6.936, 20.144], [7.733, 8.808, 21.959], [4.964, 0.778, 17.067], [2.157, 3.556, 23.772], [2.624, 8.58, 18.247], [8.847, 0.058, 22.246], [2.532, 0.046, 20.225], [6.774, 1.856, 19.673], [9.277, 2.161, 17.83], [3.596, 0.058, 22.246], [4.965, 0.062, 23.72], [-0.238, 5.312, 21.764], [7.734, 1.808, 21.957], [4.965, 7.06, 23.722], [1.696, 8.779, 19.942], [-0.238, 8.81, 21.763], [5.563, 6.349, 18.827], [8.326, 8.549, 17.4], [6.262, 5.306, 23.348], [5.012, 8.81, 21.764], [1.222, 3.212, 19.215], [6.479, 3.301, 14.267], [7.407, 3.556, 23.771], [2.861, 1.818, 19.368], [3.167, 0.23, 12.333], [4.386, 2.691, 16.377], [1.774, 9.587, 16.255], [8.735, 7.756, 15.38], [1.858, 1.806, 15.318], [5.431, 7.262, 11.832], [10.298, 0.223, 12.223], [6.313, 4.687, 16.439], [-0.105, 2.197, 15.989], [5.54, 0.743, 14.949], [2.894, 5.596, 17.839], [1.353, 8.622, 12.462], [3.916, 2.443, 13.861], [4.596, 6.788, 13.741], [8.513, 4.277, 13.133], [10.137, 0.209, 16.516], [2.564, 7.254, 13.613], [9.954, 8.848, 14.176], [5.406, 6.87, 16.202], [9.321, 2.644, 14.528], [2.672, 4.34, 15.286], [3.253, 9.148, 14.245]]}, "run_times": ["melt and quench of 2 cells with the learned potential PET-MAD, 64 runs (166 atoms): 3,029 to 5,940 s each on 4 vCPUs (AMD EPYC, Intel Xeon).", "r²SCAN relaxation, 128 runs (166 atoms): 300 to 3,095 s each on 16 vCPUs (AMD EPYC, Intel Xeon).", "HSE06 single point, 4 runs (166 atoms): 790 to 1,558 s each on 16 vCPUs (AMD EPYC, Intel Xeon)."]}